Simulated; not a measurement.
{"formula": "SrBi2O4", "space_group": "C2/m", "property": "electric field gradients and quadrupole couplings", "method": {"name": "r²SCAN+rVV10", "program": "dft", "known_error": "In our tests on 74 crystals, 83 quadrupole couplings of various elements lay typically 10% from the measured ones, and within 25% four times in five, though small ones can be far off."}, "notes": ["The gradients are for atoms at rest. Vzz is the tensor's principal value of largest size. A coupling is the size of eQVzz/h, for the isotope's tabulated quadrupole moment Q (Stone, IAEA, INDC(NDS)-0833, 2021, and for Bi arXiv:2503.19488). A site's number counts its element's sites in the structure's order. The gradients are calculated with harder PAW data than usual, which can change the gradients at elements other than Bi by about a tenth.", "Spin–orbit coupling is left out, which can move the gradients at and beside Bi. In our tests it moved some heavy elements' by next to nothing, and Bi's in Bi₂Se₃ by over half.", "The remaining notes are on the crystal's structure and ground state.", "Without spin–orbit coupling, a wide gap in r²SCAN+rVV10 of an oxide of Bi is typically within about 10% of the measured edge of absorption.", "With spin–orbit coupling a gap in r²SCAN+rVV10 is usually too narrow, so it needn't be nearer the real one than the gap without."], "structure": {"cell": {"a": 19.22, "b": 4.328, "c": 5.991, "beta": 93.55}, "sites": [["Sr", "4i", 0.2349, 0, 0.2605], ["Bi", "4i", 0.101, 0, 0.812], ["Bi", "4i", 0.4248, 0, 0.7258], ["O", "4i", 0.0914, 0, 0.1713], ["O", "4i", 0.2056, 0, 0.8501], ["O", "4i", 0.3268, 0, 0.5764], ["O", "4i", 0.4057, 0, 0.074]], "relaxed_in": "r²SCAN+rVV10", "starting_structure": "a calculated one from the Materials Project"}, "values": {"sites": {"Sr": {"Vzz_1e21_V_per_m2": 5.02, "asymmetry": 0.48, "isotope": "87Sr", "quadrupole_coupling_size_MHz": 37.1, "highest_NQR_line_MHz": 6.06}, "Bi1": {"Vzz_1e21_V_per_m2": -82.7, "asymmetry": 0.3, "Vzz_axis": "at 28° to its shortest bond (to O)", "isotope": "209Bi", "quadrupole_coupling_size_MHz": 844, "highest_NQR_line_MHz": 140}, "Bi2": {"Vzz_1e21_V_per_m2": -66.6, "asymmetry": 0.67, "Vzz_axis": "at 35° to its shortest bond (to O)", "isotope": "209Bi", "quadrupole_coupling_size_MHz": 680, "highest_NQR_line_MHz": 109}, "O1": {"Vzz_1e21_V_per_m2": -5.93, "asymmetry": 0.43, "isotope": "17O", "quadrupole_coupling_size_MHz": 3.67, "highest_NQR_line_MHz": 1.07}, "O2": {"Vzz_1e21_V_per_m2": 8.9, "asymmetry": 0.01, "isotope": "17O", "quadrupole_coupling_size_MHz": 5.51, "highest_NQR_line_MHz": 1.65}, "O3": {"Vzz_1e21_V_per_m2": 7.61, "asymmetry": 0.0, "isotope": "17O", "quadrupole_coupling_size_MHz": 4.71, "highest_NQR_line_MHz": 1.41}, "O4": {"Vzz_1e21_V_per_m2": -6.43, "asymmetry": 0.52, "isotope": "17O", "quadrupole_coupling_size_MHz": 3.98, "highest_NQR_line_MHz": 1.14}}}, "ground_state": {"method": "r²SCAN+rVV10", "program": "dft", "energy_above_hull_meV_per_atom": 0, "magnetic_order": "none"}, "notes_on_the_results": {"notes": ["By Löwdin's projections, Bi1's p orbital along the axis of Vzz holds 0.80 electrons, and the two across it 0.55 each on average; Bi2's p orbital along the axis of Vzz holds 0.79 electrons, and the two across it 0.56 each on average. These counts move charge from anions to cations, so they compare only between sites with like neighbours, and to about 0.03 electron. They can explain a change of tens of percent in a gradient, but no smaller one."]}, "run_times": {"this_property": ["r²SCAN+rVV10 single point with electric field gradients (14 atoms, 160 k-points, 800 eV cutoff): 23 s on 16 vCPUs (Intel Xeon).", "r²SCAN+rVV10 single point (14 atoms, 160 k-points): 15 s on 16 vCPUs (AMD EPYC).", "Together these used 10 vCPU-minutes."]}}